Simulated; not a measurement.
{"what": "One Xe atom of 4 eV hits bare Pt(111), at 45° from the normal, as an ion from a plasma would", "aimed_at": "point 11 of an evenly scattered sequence, travelling at 17° from the x axis", "series": "Other records change one of the energy, the projectile, the angle, the aim and the surface.", "method": "Born–Oppenheimer dynamics on r²SCAN forces from plane-wave PAW DFT in VASP, at a cutoff of 400 eV, with the PAW files Pt and Xe_GW, the Γ point, Gaussian smearing of 0.2 eV and no dipole correction. Our script moved the atoms by velocity Verlet, with a varying time step. The slab was relaxed in r²SCAN, to forces of 0.02 eV/Å, and starts at rest, with no thermal or zero-point motion. The Xe arrives as a neutral atom with 4 eV far from the surface, and stands for an ion that has been neutralised on its way in. The atoms at the slab's back are on weak springs, with friction and a mass of at least 16 daltons, so that they take up the shock as a deep solid would. Atoms over 5.5 Å to the side of the first contact have a weaker friction, which takes up what would have spread sideways, unless the projectile has touched them or they're off their sites. Spin-polarised states are tried as atoms come loose, but only for H and for those with two or more unpaired electrons when free, and not always for fast ones, which can be taken out from 1 Å beyond a bond's length. If a trial's state is lower, and the atom or group that gains the moment is loose, that gets the difference back as motion, having been pulled back by too high a state. Otherwise the difference is lost. Whatever comes clear of the slab is taken out of the cell, and its energy is corrected for the rest of its way by calculating it and the slab apart. The run ends 60 fs after the last atom had 1 eV or was on its way out, or at a limit of time or steps. It goes on for up to 510 fs after the hardest collision while a halogen, or a projectile heavier than He, is driven in and most of the energy is potential, since it may then rebound. If a bond has changed, an atom other than H is over 2 Å from its place, or the slab has gained or lost an atom, it's then relaxed with its back held, which is a sudden quench.", "surface": "The slab was cut from the bulk crystal, with 5 atomic layers. The lowest 2 are held at the bulk's places. For this impact it was repeated sideways, to 2.33 times the area. The cell is Pt₁₄₀, over 187 Å², and 9.0 Å thick. Here only 28 atoms count as its back, and the rest are free.", "known_errors": "This is one trajectory, and no yield or mean. The first collision changes smoothly with the aim and the energy, but what leaves and what damage stays can change wholly with a shift of a few tenths of an Å, as a real surface's vibrations would bring. The surface is undamaged, where one under a plasma is soon disordered. The electrons stay in their ground state, so an ion's neutralisation energy and any heating of the electrons are left out. The usual cells' sizes and frictions were tested with the learned potential NEP89 and a ZBL repulsion, on 780 impacts of Ar at 25 to 75 eV on 13 surfaces, against cells of about 800 to 1,500 atoms, which for the amorphous ones were wider but no deeper. The projectile's fate was the same in 97%, and the energy that it kept differed by a mean 0.4% of the impact's. Where either cell lost an atom off its top, both lost as many in about 70%. The counts of broken bonds differed by 28% of their mean. In r²SCAN this method passed our check against measured scattering and trapping of noble gases on Pt and W, which doesn't test damage or sputtering. For Xe of 4 to 14 eV on Pt(111), the 89 of 96 trajectories that left at the measured angles lost a mean 47% of their energy, against 53% measured at 800 K (Rettner, Barker and Bethune, Phys. Rev. Lett. 67, 2183 (1991), read off a later replot). Their mean error was 11% of the loss, and 34% of its larger changes, of which 94% had the right sign. That met the mark that we had set beforehand. Of He atoms of 8, 15 and 25 eV on W(100), in a narrower cell of 64 atoms with the c(2×2) reconstruction, 0 of 32, 4 of 32, 9 of 32 weren't reflected, which a thin slab and a short run overstate, against 1%, 6%, 20% measured (van Gorkum and Kornelsen, Radiat. Eff. 52, 25 (1980)). That met the mark that we had set beforehand.", "depths": "Depths count down from the host's top, which is the highest atom of its own elements in the slab at rest, outside any loose molecule, and are negative above that. Bonds are judged by distance.", "first_atoms_near_the_line_of_flight_in_r²SCAN": [{"atom": "Pt", "depth_Å": 0.0, "off_the_line_by_Å": 1.17, "bonded_to": "9 Pt", "its_shortest_bond_Å": 2.77, "Bader_charge_e": -0.05}, {"atom": "Pt", "depth_Å": 0.0, "off_the_line_by_Å": 1.94, "bonded_to": "9 Pt", "its_shortest_bond_Å": 2.77, "Bader_charge_e": -0.05}, {"atom": "Pt", "depth_Å": 0.0, "off_the_line_by_Å": 1.02, "bonded_to": "9 Pt", "its_shortest_bond_Å": 2.77, "Bader_charge_e": -0.05}, {"atom": "Pt", "depth_Å": 2.33, "off_the_line_by_Å": 1.9, "bonded_to": "12 Pt", "its_shortest_bond_Å": 2.77, "Bader_charge_e": 0.04}], "outcome_in_r²SCAN": "The Xe is reflected, and keeps 2.28 eV (57.0% of its energy). Nothing else leaves within 443 fs. No bond is left broken or new.", "the_trajectory_in_r²SCAN": {"fs": 443, "steps": 79, "the_projectile's_greatest_depth_Å": -1.99, "its_closest_approaches_Å": {"Pt": 2.3}, "what_came_clear": [{"what": "Xe", "through": "the top", "clear_after_fs": 383, "kinetic_energy_far_away_eV": 2.28, "degrees_from_the_normal": 51, "turned_by_degrees": 85, "cost_of_the_rest_of_its_way_when_taken_out_eV": 0.04}], "greatest_kinetic_energy_of_one_of_the_slab's_atoms_eV": {"Pt": {"in_the_trajectory": 0.68, "from_a_head-on_collision_of_two_free_atoms": 3.85}}, "where_the_energy_is_at_the_end_eV": {"the_motion_of_all_that_left": 2.28, "the_motion_of_all_that_stayed": 0.56, "potential_energy": 0.73, "taken_up_by_friction": 0.42, "lost_by_the_total's_error": 0.0}, "some_steps": {"columns": ["fs", "the projectile's depth, Å", "its kinetic energy, eV", "its nearest atom, Å", "the slab's kinetic energy, eV", "the potential energy, eV"], "rows": [[1.3, -4.24, 4.07, "Pt 4.47", 0.0, -0.07], [27.2, -3.79, 4.1, "Pt 4.04", 0.0, -0.1], [53.6, -3.33, 4.1, "Pt 3.57", 0.0, -0.11], [80.2, -2.86, 3.96, "Pt 3.15", 0.0, 0.03], [107.7, -2.42, 3.49, "Pt 2.80", 0.02, 0.48], [137.3, -2.06, 2.26, "Pt 2.35", 0.21, 1.53], [149.3, -2.0, 1.71, "Pt 2.30", 0.48, 1.82], [179.3, -2.11, 1.87, "Pt 2.59", 0.87, 1.25], [215.3, -2.46, 2.24, "Pt 3.15", 0.6, 1.14], [251.3, -2.89, 2.39, "Pt 3.49", 0.52, 1.05], [323.3, -3.78, 2.38, "Pt 4.05", 0.78, 0.73], [359.3, -4.22, 2.34, "Pt 4.47", 0.91, 0.57], [401.3, null, null, null, 0.77, 0.65], [443.3, null, null, null, 0.57, 0.73]]}}, "the_hardest_collision": {"about": "The step with the greatest force on the projectile, before anything had left. Its potential energy counts from the slab at rest and the projectile far away, and is a single point in each method on r²SCAN's structures. ", "fs": 149.3, "depth_Å": -2.0, "nearest_atom": "Pt", "distance_Å": 2.3, "r²SCAN_force_eV_per_Å": 6.7, "the_projectile's_kinetic_energy_eV": 1.71, "potential_energy_eV": {"r²SCAN": 1.82, "r²SCAN+rVV10": 1.49, "PBEsol": 1.32, "RPBE": 2.59}, "the_methods'_spread": "1.27 eV, which is 32% of the impact's energy"}, "starting_structure": {"about": "36 atoms at and beneath the first contact, relaxed in r²SCAN. All places are in Cartesian Å, with x and y from the aim, and z from the host's top. The line of flight crosses x = y = 0 at z = 2.00.", "cell": [[14.422, 2.776, 0.0], [-9.615, 11.102, 0.0], [0.0, 0.0, 23.0]], "atoms": ["Pt -1.48 0.89 0.00", "Pt -1.49 -1.89 0.00", "Pt -3.89 -0.50 0.00", "Pt 0.92 -3.28 0.00", "Pt -3.89 2.27 0.00", "Pt 3.32 0.89 0.00", "Pt 0.92 5.05 0.00", "Pt 3.32 3.66 0.00", "Pt 0.92 -0.50 0.00", "Pt 0.92 2.28 0.00", "Pt -1.49 3.66 0.00", "Pt -3.89 -3.28 0.00", "Pt -1.49 -4.66 0.00", "Pt 3.32 -1.89 0.00", "Pt -6.29 0.89 0.00", "Pt -6.29 -1.89 0.00", "Pt -2.29 -0.50 -2.33", "Pt 0.12 0.89 -2.33", "Pt 0.12 -1.88 -2.33", "Pt -2.29 2.28 -2.33", "Pt -2.29 -3.27 -2.33", "Pt 2.52 -0.50 -2.33", "Pt -4.69 0.89 -2.33", "Pt 0.12 3.67 -2.33", "Pt -4.69 -1.89 -2.33", "Pt 2.52 2.28 -2.33", "Pt 0.12 -4.66 -2.33", "Pt 2.52 -3.27 -2.33", "Pt -4.69 3.67 -2.33", "Pt -0.69 -0.50 -4.62", "Pt -3.09 0.89 -4.62", "Pt -0.68 2.28 -4.62", "Pt -3.09 -1.88 -4.62", "Pt 1.72 0.89 -4.62", "Pt -0.68 -3.27 -4.62", "Pt 1.72 -1.88 -4.62"]}, "run_times": ["r²SCAN relaxation in VASP (140 atoms): 4,048 s on 32 vCPUs (AMD EPYC).", "single points of a free atom or molecule in VASP, in several spin states (r²SCAN) (1 atoms): 139 s on 16 vCPUs (AMD EPYC).", "a leg of a r²SCAN trajectory in VASP (141 atoms): 10,257 s on 32 vCPUs (AMD EPYC).", "single points in VASP (r²SCAN, r²SCAN+rVV10, PBEsol, RPBE), 2 runs (140 to 141 atoms): 1,082 to 1,139 s each on 32 vCPUs (AMD EPYC, Intel Xeon).", "single points of a free atom or molecule in VASP, in several spin states (r²SCAN, r²SCAN+rVV10, PBEsol, RPBE) (1 atoms): 111 s on 16 vCPUs (AMD EPYC).", "r²SCAN single point in VASP, with Bader's charges by critic2 (140 atoms): 1,088 s on 32 vCPUs (Intel Xeon)."]}